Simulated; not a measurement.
{"material": "amorphous NbSmO₄ on Ge", "family": "amorphous insulators on silicon, germanium and other cubic channels", "design": {"channel": "Ge", "host": "Sm", "guest": "Nb", "share": 0.5, "nitrogen": 0}, "what": "one periodic stack of amorphous NbSmO₄ and Ge(001), with two interfaces", "formula": "Nb20Sm20Ge88O96", "method": "A stack is periodic, with two abrupt interfaces on Ge(001), and has no native oxide, interlayer, hydrogen or fixed charge. The insulator has just enough extra anions to take the electrons of the faces' cut bonds. The insulator was melted and quenched between the faces by the learned potential PET-MAD, with every mass set to 25 u, under restraints that keep the channel whole, its back bonds free of anions, the anions apart and the film unpolarised. Then r²SCAN relaxed it for up to about eight steps at one k-point, with the channel's inner planes held, and lined up the two sides by the potentials at their atoms. The insulator's edges are medians over 6 cells of the glass alone, which PET-MAD quenched and r²SCAN relaxed. They are from PBE0 with 1/ε∞ of exact exchange, in one snapshot of PET-MAD's zero-point and 300 K vibrations. The channel's edges are HSE06's at r²SCAN's lattice, with the valence edge raised as spin–orbit coupling raises r²SCAN's. The code is our DFT code, but for the channel's lattice and spin–orbit shift and the glass's ε∞, which are VASP's.", "check_against_measurements": {"summary": "This method failed its check, against internal photoemission from one group on 12 channels and photoemission from seven groups on silicon. Between channels, a change in the insulator's conduction edge over the channel's valence edge was 0.68 eV off (root mean square), where 0.5 was allowed and predicting no change gives 0.70. A change of insulator was 0.69 eV off for electrons, against 0.64, and 0.87 for holes, against 0.92. Without silica, both were about twice as far off as predicting no change. Against internal photoemission, the conduction edges of insulators other than silica lay 0.5 eV too low on silicon, on average, and 0.5 eV too high on germanium. Barriers for holes were 0.7 eV too high on average, and Al₂O₃'s and HfO₂'s on silicon 0.9 to 2.3 eV too high. Nine of the alloy channels weren't compared, SiGe among them. The channel's gap, which the barrier for electrons subtracts, is unchecked, as are the density, the permittivity and the bonds.", "properties": {}}, "known_limit": "Where our DFT code holds a lanthanide's 4f shell in the core, it uses pslibrary's PAW files with an added f projector. That projector was set by agreement with VASP, so a repeat in VASP isn't wholly independent.", "caveats": ["The potential feels no long-range field, and it sets where the ions near the interface end up, and so the interface's dipole. Melting eight pairs again in r²SCAN moved their mean barriers by up to 0.7 eV, and the standard errors leave that out.", "A stack has a gap if r²SCAN gives it over 0.3 eV at its one k-point. The others are averaged in, and the mean is unsound if they are the majority.", "The learned potential treated Sm as Y. DFT has Sm with its 4f shell in the core, so the edges leave out any 4f levels.", "By our own rule, a cell is partly crystallised if its cations' strongest Bragg peak is over half a perfect crystal's. Glassy ones have 0.15 to 0.4 of it, and some lie between.", "The hybrid's gaps of these glasses can miss those of real films by about 2 eV either way. Silica's is 9.9 eV against a measured 8.9 (Afanas'ev and Stesmans, 2000)."], "this_stack": {"electron_barrier_ev": 1.832, "hole_barrier_ev": 2.993, "r2scan_gap_at_one_k_point_ev": 0.784}, "mean_of_all_stacks": {"electron_barrier_ev": 1.969, "hole_barrier_ev": 2.855, "percent_with_a_gap": 100.0}, "partly_crystallised": false, "strongest_bragg_peak_of_the_cations": 0.248, "mean_atom_of_the_channel_faces": {"bonds_to_insulator_anions": 2.125, "bonds_to_insulator_cations": 0.0, "bonds_along_the_face": 0.0, "share_with_under_four_bonds": 0.0}, "largest_force_left_ev_angstrom": 0.205, "quench_ps": 13.8, "structure_from_learned_potential": {"lattice_angstrom": [[11.361, 0.0, 0.0], [0.0, 11.361, 0.0], [0.0, 0.0, 32.774]], "sites_fractional": [["Ge", 0.0213, 0.013, 0.431], ["Ge", 0.2267, 0.2182, 0.4349], ["Ge", 0.9796, 0.471, 0.4304], ["Ge", 0.2744, 0.7714, 0.436], ["Ge", 0.4741, 0.9893, 0.4488], ["Ge", 0.7485, 0.2813, 0.4356], ["Ge", 0.5194, 0.5173, 0.4325], ["Ge", 0.745, 0.7093, 0.4391], ["Ge", 0.1247, 0.3618, 0.39], ["Ge", 0.3777, 0.1171, 0.3939], ["Ge", 0.1357, 0.8782, 0.389], ["Ge", 0.3792, 0.6309, 0.3915], ["Ge", 0.6241, 0.3816, 0.3868], ["Ge", 0.8702, 0.1307, 0.3953], ["Ge", 0.628, 0.8758, 0.4024], ["Ge", 0.877, 0.6203, 0.3879], ["Ge", 0.9943, 0.2456, 0.3471], ["Ge", 0.2562, 0.0018, 0.3462], ["Ge", 0.0043, 0.7517, 0.3476], ["Ge", 0.25, 0.5005, 0.3492], ["Ge", 0.4977, 0.2475, 0.3486], ["Ge", 0.7472, 0.9991, 0.3522], ["Ge", 0.5061, 0.7569, 0.35], ["Ge", 0.7511, 0.5014, 0.3445], ["Ge", 0.125, 0.125, 0.3033], ["Ge", 0.375, 0.375, 0.3033], ["Ge", 0.125, 0.625, 0.3033], ["Ge", 0.375, 0.875, 0.3033], ["Ge", 0.625, 0.125, 0.3033], ["Ge", 0.875, 0.375, 0.3033], ["Ge", 0.625, 0.625, 0.3033], ["Ge", 0.875, 0.875, 0.3033], ["Ge", 0.0, 0.0, 0.26], ["Ge", 0.25, 0.25, 0.26], ["Ge", 0.0, 0.5, 0.26], ["Ge", 0.25, 0.75, 0.26], ["Ge", 0.5, 0.0, 0.26], ["Ge", 0.75, 0.25, 0.26], ["Ge", 0.5, 0.5, 0.26], ["Ge", 0.75, 0.75, 0.26], ["Ge", 0.125, 0.375, 0.2167], ["Ge", 0.375, 0.125, 0.2167], ["Ge", 0.125, 0.875, 0.2167], ["Ge", 0.375, 0.625, 0.2167], ["Ge", 0.625, 0.375, 0.2167], ["Ge", 0.875, 0.125, 0.2167], ["Ge", 0.625, 0.875, 0.2167], ["Ge", 0.875, 0.625, 0.2167], ["Ge", 0.0, 0.25, 0.1733], ["Ge", 0.25, 0.0, 0.1733], ["Ge", 0.0, 0.75, 0.1733], ["Ge", 0.25, 0.5, 0.1733], ["Ge", 0.5, 0.25, 0.1733], ["Ge", 0.75, 0.0, 0.1733], ["Ge", 0.5, 0.75, 0.1733], ["Ge", 0.75, 0.5, 0.1733], ["Ge", 0.125, 0.125, 0.13], ["Ge", 0.375, 0.375, 0.13], ["Ge", 0.125, 0.625, 0.13], ["Ge", 0.375, 0.875, 0.13], ["Ge", 0.625, 0.125, 0.13], ["Ge", 0.875, 0.375, 0.13], ["Ge", 0.625, 0.625, 0.13], ["Ge", 0.875, 0.875, 0.13], ["Ge", 0.9978, 0.0062, 0.0865], ["Ge", 0.2515, 0.2472, 0.0846], ["Ge", 0.0082, 0.4908, 0.0842], ["Ge", 0.2497, 0.7488, 0.0867], ["Ge", 0.4991, 0.0085, 0.0865], ["Ge", 0.7504, 0.2507, 0.0835], ["Ge", 0.503, 0.4978, 0.0848], ["Ge", 0.7526, 0.7477, 0.0872], ["Ge", 0.1179, 0.3503, 0.0375], ["Ge", 0.391, 0.1407, 0.039], ["Ge", 0.1273, 0.8799, 0.0462], ["Ge", 0.3758, 0.6264, 0.0432], ["Ge", 0.6208, 0.3709, 0.0369], ["Ge", 0.8884, 0.1381, 0.0404], ["Ge", 0.6315, 0.8854, 0.048], ["Ge", 0.8851, 0.6254, 0.0442], ["Ge", 0.998, 0.2264, 0.9742], ["Ge", 0.2729, 0.9895, 0.0069], ["Ge", 0.9872, 0.7753, 0.0022], ["Ge", 0.2646, 0.4771, 0.004], ["Ge", 0.4854, 0.2838, 0.9813], ["Ge", 0.7693, 0.9915, 0.0042], ["Ge", 0.5101, 0.7615, 0.0048], ["Ge", 0.7374, 0.5249, 0.0013], ["O", 0.367, 0.8825, 0.9814], ["O", 0.8709, 0.3155, 0.9587], ["O", 0.3591, 0.6314, 0.6368], ["O", 0.4345, 0.9126, 0.7791], ["O", 0.9863, 0.6183, 0.5497], ["O", 0.6329, 0.6064, 0.4543], ["O", 0.5627, 0.4064, 0.8029], ["Nb", 0.0607, 0.4832, 0.6753], ["O", 0.1941, 0.9866, 0.7824], ["O", 0.5558, 0.6187, 0.8884], ["O", 0.151, 0.7454, 0.6083], ["Sm", 0.2877, 0.7842, 0.7504], ["Nb", 0.9927, 0.7334, 0.5911], ["O", 0.9095, 0.0536, 0.7879], ["O", 0.1731, 0.929, 0.6662], ["O", 0.9719, 0.9096, 0.4653], ["Nb", 0.0176, 0.5226, 0.7697], ["O", 0.039, 0.5166, 0.4781], ["O", 0.5283, 0.2599, 0.9319], ["Sm", 0.7919, 0.0124, 0.7313], ["O", 0.9479, 0.843, 0.6458], ["Sm", 0.5363, 0.1789, 0.6632], ["Sm", 0.2471, 0.486, 0.4917], ["O", 0.3501, 0.8997, 0.6175], ["O", 0.9055, 0.649, 0.7917], ["O", 0.9551, 0.3523, 0.6676], ["Sm", 0.4872, 0.7362, 0.8265], ["O", 0.3729, 0.8717, 0.4619], ["Nb", 0.51, 0.0587, 0.7659], ["Sm", 0.0187, 0.7507, 0.4957], ["O", 0.3145, 0.0898, 0.5737], ["O", 0.7026, 0.5599, 0.7364], ["O", 0.4238, 0.6485, 0.7693], ["O", 0.2857, 0.2892, 0.4778], ["O", 0.3115, 0.6902, 0.9166], ["O", 0.6355, 0.7009, 0.6577], ["Nb", 0.2549, 0.0485, 0.6242], ["Sm", 0.3161, 0.9885, 0.8376], ["Nb", 0.0152, 0.9833, 0.6621], ["Sm", 0.5744, 0.4982, 0.6778], ["Nb", 0.3719, 0.8378, 0.9214], ["O", 0.2038, 0.4235, 0.6553], ["O", 0.4528, 0.1802, 0.731], ["O", 0.6641, 0.0503, 0.7789], ["O", 0.6664, 0.7441, 0.8033], ["Nb", 0.0802, 0.093, 0.7656], ["O", 0.6724, 0.3301, 0.6979], ["Nb", 0.0958, 0.6064, 0.92], ["Sm", 0.535, 0.8783, 0.6575], ["O", 0.8034, 0.0734, 0.869], ["Nb", 0.2017, 0.6405, 0.8335], ["O", 0.7535, 0.5333, 0.9453], ["O", 0.905, 0.4124, 0.7778], ["O", 0.5521, 0.325, 0.5642], ["O", 0.4456, 0.4592, 0.4751], ["O", 0.744, 0.245, 0.8163], ["Sm", 0.3009, 0.3113, 0.7095], ["Sm", 0.8628, 0.9539, 0.9176], ["Nb", 0.6863, 0.3929, 0.5894], ["O", 0.0319, 0.9996, 0.8839], ["O", 0.951, 0.5775, 0.7144], ["O", 0.328, 0.1471, 0.6598], ["O", 0.3909, 0.3476, 0.8665], ["O", 0.871, 0.8722, 0.9867], ["O", 0.4859, 0.0591, 0.4977], ["Sm", 0.4638, 0.9704, 0.5638], ["O", 0.5448, 0.0367, 0.6166], ["Sm", 0.7256, 0.3614, 0.7625], ["O", 0.2005, 0.503, 0.8872], ["O", 0.2891, 0.7862, 0.8256], ["O", 0.3021, 0.366, 0.7844], ["Sm", 0.4795, 0.2783, 0.5049], ["O", 0.4488, 0.3519, 0.6567], ["Nb", 0.877, 0.1634, 0.8316], ["O", 0.0979, 0.706, 0.8721], ["O", 0.7085, 0.2557, 0.6276], ["Sm", 0.8547, 0.5079, 0.517], ["Sm", 0.8353, 0.6687, 0.6692], ["Nb", 0.7682, 0.689, 0.7652], ["O", 0.0018, 0.848, 0.5532], ["O", 0.2546, 0.94, 0.9047], ["O", 0.8133, 0.3607, 0.5576], ["O", 0.8371, 0.6864, 0.4823], ["O", 0.1022, 0.2545, 0.9324], ["O", 0.9979, 0.9954, 0.7199], ["Sm", 0.3575, 0.4557, 0.6088], ["Sm", 0.2024, 0.3267, 0.8438], ["O", 0.1469, 0.6678, 0.7801], ["O", 0.7202, 0.0246, 0.956], ["O", 0.9782, 0.0824, 0.9525], ["O", 0.4404, 0.4522, 0.7272], ["O", 0.1251, 0.4486, 0.7305], ["O", 0.187, 0.693, 0.6961], ["Nb", 0.1346, 0.0873, 0.9145], ["O", 0.6987, 0.5554, 0.5541], ["O", 0.4607, 0.8768, 0.8747], ["O", 0.3801, 0.4117, 0.9713], ["O", 0.1083, 0.4866, 0.8181], ["O", 0.172, 0.546, 0.9678], ["O", 0.2105, 0.0698, 0.9675], ["O", 0.1223, 0.1149, 0.4546], ["O", 0.8122, 0.716, 0.6022], ["O", 0.6464, 0.2613, 0.4744], ["O", 0.2064, 0.694, 0.4766], ["Nb", 0.2676, 0.7547, 0.6527], ["O", 0.0601, 0.2001, 0.8104], ["O", 0.9972, 0.5899, 0.6376], ["O", 0.5634, 0.7954, 0.5827], ["O", 0.6028, 0.0105, 0.7019], ["O", 0.3637, 0.5693, 0.837], ["O", 0.3833, 0.8221, 0.693], ["O", 0.8284, 0.2125, 0.7293], ["O", 0.153, 0.1884, 0.7294], ["Nb", 0.8523, 0.3887, 0.9071], ["O", 0.2921, 0.4458, 0.5488], ["Sm", 0.3897, 0.498, 0.9033], ["Nb", 0.6495, 0.6627, 0.5969], ["Nb", 0.8216, 0.2547, 0.6735], ["O", 0.6338, 0.6473, 0.9919], ["O", 0.762, 0.7757, 0.9074], ["O", 0.0874, 0.0879, 0.6229], ["Nb", 0.6592, 0.6736, 0.9279], ["O", 0.4607, 0.1211, 0.8185], ["O", 0.8617, 0.0919, 0.664], ["O", 0.7066, 0.3783, 0.8857], ["O", 0.7435, 0.497, 0.637], ["O", 0.0359, 0.7381, 0.9525], ["O", 0.532, 0.7817, 0.9493], ["O", 0.8558, 0.3904, 0.4555], ["O", 0.7959, 0.8033, 0.7249], ["Nb", 0.4239, 0.4758, 0.7827], ["O", 0.9324, 0.2933, 0.8706], ["Sm", 0.5584, 0.2629, 0.8601], ["O", 0.5449, 0.5268, 0.6081], ["O", 0.2277, 0.1459, 0.87], ["O", 0.9596, 0.5237, 0.9089]]}, "structure_after_r2scan": {"lattice_angstrom": [[11.361, 0.0, 0.0], [0.0, 11.361, 0.0], [0.0, 0.0, 32.774]], "sites_fractional": [["Ge", 0.0145, 0.016, 0.4286], ["Ge", 0.2203, 0.2179, 0.4298], ["Ge", 0.9769, 0.4751, 0.4264], ["Ge", 0.2727, 0.773, 0.4333], ["Ge", 0.4702, 0.991, 0.445], ["Ge", 0.7439, 0.2826, 0.4334], ["Ge", 0.5175, 0.5196, 0.4275], ["Ge", 0.7394, 0.7115, 0.435], ["Ge", 0.1217, 0.3651, 0.3873], ["Ge", 0.3745, 0.1178, 0.3916], ["Ge", 0.1303, 0.8799, 0.3881], ["Ge", 0.3778, 0.6354, 0.3886], ["Ge", 0.6211, 0.3801, 0.3845], ["Ge", 0.8648, 0.1319, 0.3942], ["Ge", 0.6253, 0.879, 0.4014], ["Ge", 0.8737, 0.6237, 0.3856], ["Ge", 0.9914, 0.2448, 0.346], ["Ge", 0.2542, 0.9998, 0.345], ["Ge", 0.0038, 0.752, 0.346], ["Ge", 0.2501, 0.5013, 0.3475], ["Ge", 0.4962, 0.2461, 0.3465], ["Ge", 0.7464, 0.9991, 0.3505], ["Ge", 0.5073, 0.7597, 0.3482], ["Ge", 0.7501, 0.5002, 0.3432], ["Ge", 0.125, 0.125, 0.3033], ["Ge", 0.375, 0.375, 0.3033], ["Ge", 0.125, 0.625, 0.3033], ["Ge", 0.375, 0.875, 0.3033], ["Ge", 0.625, 0.125, 0.3033], ["Ge", 0.875, 0.375, 0.3033], ["Ge", 0.625, 0.625, 0.3033], ["Ge", 0.875, 0.875, 0.3033], ["Ge", 0.0, 0.0, 0.26], ["Ge", 0.25, 0.25, 0.26], ["Ge", 0.0, 0.5, 0.26], ["Ge", 0.25, 0.75, 0.26], ["Ge", 0.5, 0.0, 0.26], ["Ge", 0.75, 0.25, 0.26], ["Ge", 0.5, 0.5, 0.26], ["Ge", 0.75, 0.75, 0.26], ["Ge", 0.125, 0.375, 0.2167], ["Ge", 0.375, 0.125, 0.2167], ["Ge", 0.125, 0.875, 0.2167], ["Ge", 0.375, 0.625, 0.2167], ["Ge", 0.625, 0.375, 0.2167], ["Ge", 0.875, 0.125, 0.2167], ["Ge", 0.625, 0.875, 0.2167], ["Ge", 0.875, 0.625, 0.2167], ["Ge", 0.0, 0.25, 0.1733], ["Ge", 0.25, 0.0, 0.1733], ["Ge", 0.0, 0.75, 0.1733], ["Ge", 0.25, 0.5, 0.1733], ["Ge", 0.5, 0.25, 0.1733], ["Ge", 0.75, 0.0, 0.1733], ["Ge", 0.5, 0.75, 0.1733], ["Ge", 0.75, 0.5, 0.1733], ["Ge", 0.125, 0.125, 0.13], ["Ge", 0.375, 0.375, 0.13], ["Ge", 0.125, 0.625, 0.13], ["Ge", 0.375, 0.875, 0.13], ["Ge", 0.625, 0.125, 0.13], ["Ge", 0.875, 0.375, 0.13], ["Ge", 0.625, 0.625, 0.13], ["Ge", 0.875, 0.875, 0.13], ["Ge", 0.9988, 0.0025, 0.0872], ["Ge", 0.2493, 0.2489, 0.0858], ["Ge", 0.0073, 0.489, 0.086], ["Ge", 0.2466, 0.7521, 0.0876], ["Ge", 0.5002, 0.007, 0.0874], ["Ge", 0.7479, 0.2504, 0.0849], ["Ge", 0.5, 0.5, 0.0864], ["Ge", 0.7529, 0.7467, 0.087], ["Ge", 0.1075, 0.3446, 0.0397], ["Ge", 0.3864, 0.137, 0.041], ["Ge", 0.1211, 0.8754, 0.0444], ["Ge", 0.3689, 0.6258, 0.0456], ["Ge", 0.6169, 0.3715, 0.0398], ["Ge", 0.8746, 0.1234, 0.0429], ["Ge", 0.6227, 0.8779, 0.0474], ["Ge", 0.8862, 0.6207, 0.0445], ["Ge", 0.9834, 0.2005, 0.9822], ["Ge", 0.2713, 0.9859, 0.0088], ["Ge", 0.9833, 0.7659, 0.0007], ["Ge", 0.2445, 0.4838, 0.0112], ["Ge", 0.4696, 0.2924, 0.9882], ["Ge", 0.7604, 0.9798, 0.0042], ["Ge", 0.5014, 0.7508, 0.006], ["Ge", 0.7334, 0.5212, 0.0058], ["O", 0.3591, 0.8712, 0.9839], ["O", 0.862, 0.2899, 0.963], ["O", 0.338, 0.6227, 0.6212], ["O", 0.4397, 0.9058, 0.779], ["O", 0.9746, 0.6161, 0.5467], ["O", 0.6354, 0.6006, 0.4503], ["O", 0.5626, 0.3904, 0.8063], ["Nb", 0.0761, 0.5014, 0.674], ["O", 0.1929, 0.9722, 0.7806], ["O", 0.5491, 0.5959, 0.8907], ["O", 0.1356, 0.7503, 0.6045], ["Sm", 0.2885, 0.7855, 0.7507], ["Nb", 0.9745, 0.7292, 0.5884], ["O", 0.9081, 0.0374, 0.7912], ["O", 0.17, 0.9128, 0.6669], ["O", 0.9599, 0.92, 0.4644], ["Nb", 0.0161, 0.514, 0.7678], ["O", 0.0328, 0.5241, 0.474], ["O", 0.5013, 0.2886, 0.9362], ["Sm", 0.7896, 0.0051, 0.7334], ["O", 0.9375, 0.8346, 0.6458], ["Sm", 0.5398, 0.1691, 0.6632], ["Sm", 0.2445, 0.4841, 0.4874], ["O", 0.3454, 0.8844, 0.6166], ["O", 0.9046, 0.6366, 0.7933], ["O", 0.9536, 0.3571, 0.669], ["Sm", 0.4855, 0.721, 0.8323], ["O", 0.3716, 0.8729, 0.4585], ["Nb", 0.5058, 0.0593, 0.7649], ["Sm", 0.0148, 0.7548, 0.4926], ["O", 0.3072, 0.0756, 0.5731], ["O", 0.7048, 0.5481, 0.7385], ["O", 0.4193, 0.6313, 0.7743], ["O", 0.2798, 0.2883, 0.4722], ["O", 0.2942, 0.6745, 0.9191], ["O", 0.628, 0.6887, 0.6579], ["Nb", 0.2504, 0.0338, 0.6239], ["Sm", 0.3079, 0.9835, 0.8396], ["Nb", 0.0102, 0.9713, 0.6629], ["Sm", 0.5748, 0.4872, 0.6821], ["Nb", 0.3482, 0.8252, 0.9249], ["O", 0.1998, 0.4121, 0.652], ["O", 0.4335, 0.1682, 0.732], ["O", 0.6583, 0.1096, 0.7725], ["O", 0.6653, 0.7339, 0.806], ["Nb", 0.0749, 0.0789, 0.7658], ["O", 0.6806, 0.3131, 0.6989], ["Nb", 0.0951, 0.5935, 0.9225], ["Sm", 0.5279, 0.8634, 0.6576], ["O", 0.7892, 0.0374, 0.8694], ["Nb", 0.193, 0.6381, 0.8312], ["O", 0.7465, 0.5177, 0.9505], ["O", 0.9116, 0.3997, 0.7771], ["O", 0.5448, 0.315, 0.5692], ["O", 0.442, 0.4622, 0.4694], ["O", 0.768, 0.23, 0.8257], ["Sm", 0.2886, 0.3063, 0.7101], ["Sm", 0.8694, 0.925, 0.9194], ["Nb", 0.687, 0.3815, 0.5906], ["O", 0.0159, 0.0304, 0.8815], ["O", 0.9541, 0.5758, 0.7152], ["O", 0.3255, 0.133, 0.6585], ["O", 0.3911, 0.3388, 0.8627], ["O", 0.856, 0.8546, 0.9904], ["O", 0.4847, 0.0594, 0.4935], ["Sm", 0.4636, 0.9597, 0.5603], ["O", 0.5435, 0.0248, 0.6156], ["Sm", 0.7298, 0.3291, 0.767], ["O", 0.1871, 0.4716, 0.8984], ["O", 0.2851, 0.7805, 0.8258], ["O", 0.2928, 0.3535, 0.785], ["Sm", 0.4688, 0.2843, 0.5054], ["O", 0.4468, 0.3419, 0.6602], ["Nb", 0.8895, 0.1307, 0.8409], ["O", 0.0932, 0.6897, 0.8728], ["O", 0.7166, 0.2489, 0.6277], ["Sm", 0.8375, 0.5057, 0.5118], ["Sm", 0.8295, 0.6615, 0.6702], ["Nb", 0.7661, 0.6768, 0.7678], ["O", 0.9822, 0.8484, 0.5524], ["O", 0.2263, 0.921, 0.907], ["O", 0.8081, 0.3565, 0.556], ["O", 0.827, 0.6953, 0.4792], ["O", 0.0908, 0.2423, 0.9426], ["O", 0.9953, 0.9774, 0.721], ["Sm", 0.3613, 0.4282, 0.6048], ["Sm", 0.1916, 0.3205, 0.8451], ["O", 0.143, 0.6668, 0.777], ["O", 0.7236, 0.0148, 0.9548], ["O", 0.9878, 0.0524, 0.96], ["O", 0.4394, 0.4393, 0.7326], ["O", 0.1277, 0.4422, 0.73], ["O", 0.1722, 0.647, 0.6838], ["Nb", 0.1306, 0.0894, 0.9195], ["O", 0.6803, 0.5471, 0.5525], ["O", 0.4426, 0.8686, 0.8803], ["O", 0.3594, 0.4128, 0.9803], ["O", 0.1048, 0.4883, 0.8192], ["O", 0.1513, 0.5619, 0.9765], ["O", 0.2308, 0.0682, 0.9665], ["O", 0.1175, 0.1172, 0.4509], ["O", 0.8001, 0.71, 0.6004], ["O", 0.6498, 0.274, 0.4748], ["O", 0.2092, 0.6963, 0.4747], ["Nb", 0.2581, 0.7395, 0.6449], ["O", 0.0671, 0.1799, 0.8123], ["O", 0.9902, 0.5855, 0.6344], ["O", 0.5532, 0.7812, 0.5828], ["O", 0.5893, 0.9967, 0.7067], ["O", 0.3417, 0.5545, 0.8402], ["O", 0.3726, 0.7851, 0.6892], ["O", 0.8523, 0.2024, 0.7292], ["O", 0.1422, 0.1736, 0.7287], ["Nb", 0.8575, 0.3711, 0.9123], ["O", 0.3212, 0.4113, 0.5401], ["Sm", 0.3873, 0.4708, 0.9099], ["Nb", 0.6396, 0.649, 0.5966], ["Nb", 0.8343, 0.2506, 0.6744], ["O", 0.6282, 0.6404, 0.9951], ["O", 0.7471, 0.7557, 0.9094], ["O", 0.0849, 0.0739, 0.6237], ["Nb", 0.6488, 0.6532, 0.9311], ["O", 0.4583, 0.1099, 0.8198], ["O", 0.8665, 0.082, 0.664], ["O", 0.7141, 0.3659, 0.8899], ["O", 0.7417, 0.4904, 0.6348], ["O", 0.0209, 0.7435, 0.9488], ["O", 0.5134, 0.7564, 0.9505], ["O", 0.8553, 0.3913, 0.4499], ["O", 0.7891, 0.7936, 0.728], ["Nb", 0.4188, 0.4583, 0.7879], ["O", 0.942, 0.2753, 0.8772], ["Sm", 0.5641, 0.249, 0.8615], ["O", 0.5393, 0.5158, 0.6113], ["O", 0.2304, 0.1442, 0.8779], ["O", 0.9547, 0.5127, 0.9142]]}, "definitions": "The barrier for holes is the channel's valence edge less the insulator's, and that for electrons is the insulator's conduction edge less the channel's. By our own rule, the glass's valence edge passes over one filled level for every 20 anions, which in oxides usually puts it 0.2 to 0.7 eV under the highest, and with nitrogen can put it further. Its conduction edge passes over up to as many empty levels that are spread over fewer than ten atoms.", "run_times": ["r²SCAN and HSE06 on the channel's crystal in our DFT code (8 atoms): 44 s on 16 vCPUs (Intel Xeon).", "melt, quench and vibrations of the glass with PET-MAD, 6 runs (96 atoms): 1,449 to 2,962 s each on 4 vCPUs (AMD EPYC).", "r²SCAN relaxation of the glass in our DFT code, 6 runs (96 atoms): 382 to 1,274 s each on 16 vCPUs (Intel Xeon).", "levels of the glass in our DFT code, once with HSE06 and twice with dielectric-dependent PBE0, 6 runs (96 atoms): 202 to 766 s each on 16 vCPUs (AMD EPYC, Intel Xeon).", "melt and quench of the insulator on the channel with PET-MAD, 10 runs (224 atoms): 546 to 1,576 s each on 16 vCPUs (AMD EPYC, Intel Xeon).", "r²SCAN relaxation of the stack in our DFT code, 10 runs (224 atoms): 318 to 678 s each on 16 vCPUs (AMD EPYC, Intel Xeon)."]}